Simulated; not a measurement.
{"formula": "Ba5OSe4", "space_group": "I4", "property": "Seebeck coefficient against doping and temperature", "of": {"carriers": "holes"}, "method": {"name": "Boltzmann equation at a constant relaxation time, on HSE06's bands with spin–orbit coupling, as our own script fitted them to its levels and r²SCAN's", "program": "The DFT code and BoltzTraP2 26.3.1", "known_error": "In our only tests with gaps over 1 eV in r²SCAN, on three oxides and TiCoSb, whose gaps reach 2.2 eV, it fell short of all 14 measured coefficients, typically by a third."}, "notes": ["BoltzTraP2 interpolated the bands from 226 k-points that symmetry leaves distinct, and misses further points near the edges by about 1 meV.", "Each mass is that of one parabolic band with as many holes and the same conductivity or Seebeck coefficient.", "The values without an axis are for grains of all orientations side by side.", "While one sign of carrier conducts, the coefficient depends on how the relaxation time changes with energy, and not on its length. The second set of values has scattering in proportion to the density of states, which in doped crystals missed measurements by more, nearly always falling short, and sometimes had the wrong sign.", "Doping only moves the Fermi level in the static crystal's bands, which is crude at 10²¹ per cm³. Phonon drag and polarons are left out, and whether the crystal can be so doped or so heated isn't calculated.", "The remaining notes are on the crystal's structure and ground state.", "The gap in r²SCAN+rVV10 is typically 20 to 30% too narrow, by our tests."], "values": {"net_doping_per_cm3": [1e+18, 1e+19, 1e+20, 1e+21], "seebeck_coefficient_microvolt_per_K": {"300 K": [528, 335, 173, 73], "600 K": [666, 469, 280, 121], "900 K": [730, 532, 337, 157]}, "seebeck_coefficient_with_scattering_by_density_of_states_microvolt_per_K": {"300 K": [434, 241, 83, 18], "600 K": [556, 359, 175, 51], "900 K": [632, 434, 242, 84]}, "seebeck_coefficient_by_axis_microvolt_per_K": {"a": {"300 K": [516, 322, 160, 68], "600 K": [651, 454, 266, 112], "900 K": [717, 519, 324, 145]}, "c": {"300 K": [616, 419, 232, 85], "600 K": [718, 519, 323, 141], "900 K": [768, 570, 372, 183]}}, "conductivity_over_relaxation_time_1e18_per_ohm_m_s": {"300 K": [0.032, 0.32, 2.9, 22], "600 K": [0.025, 0.25, 2.4, 20], "900 K": [0.02, 0.2, 2.0, 17]}, "conductivity_over_relaxation_time_by_axis_1e18_per_ohm_m_s": {"a": {"300 K": [0.042, 0.41, 3.6, 24], "600 K": [0.029, 0.29, 2.8, 21], "900 K": [0.022, 0.22, 2.1, 17]}, "c": {"300 K": [0.012, 0.12, 1.5, 19], "600 K": [0.016, 0.17, 1.7, 17], "900 K": [0.016, 0.16, 1.6, 16]}}, "fermi_level_below_the_valence_band_top_eV": {"300 K": [-0.09, -0.03, 0.05, 0.18], "600 K": [-0.25, -0.14, -0.01, 0.16], "900 K": [-0.45, -0.27, -0.09, 0.12]}, "conductivity_mass_in_electron_masses": {"300 K": [0.88, 0.89, 0.98, 1.3], "600 K": [1.1, 1.1, 1.2, 1.4], "900 K": [1.4, 1.4, 1.4, 1.7]}, "seebeck_mass_in_electron_masses": {"300 K": [1.3, 1.3, 1.6, 2.5], "600 K": [1.9, 1.9, 2.0, 2.3], "900 K": [2.1, 2.1, 2.1, 2.2]}, "highest_power_factor_over_relaxation_time_1e10_W_per_m_K2_s": {"300 K": 13, "600 K": 30, "900 K": 42}, "doping_at_that_power_factor_per_cm3": {"300 K": 7e+20, "600 K": 7e+20, "900 K": 9e+20}, "seebeck_coefficient_at_that_power_factor_microvolt_per_K": {"300 K": 89, "600 K": 148, "900 K": 168}, "with_a_coefficient_of_at_least_100_microvolt_per_K": {"highest_power_factor_over_relaxation_time_1e10_W_per_m_K2_s": {"300 K": 12}, "doping_at_that_power_factor_per_cm3": {"300 K": 5e+20}, "seebeck_coefficient_at_that_power_factor_microvolt_per_K": {"300 K": 101}}, "gap_of_these_bands_eV": 2.79}, "structure": {"cell": {"a": 10.071, "c": 6.557}, "sites": [["Ba", "2a", 0, 0, 0], ["Ba", "8c", 0.0894, 0.2741, 0.4414], ["O", "2a", 0, 0, 0.3828], ["Se", "8c", 0.093, 0.3008, 0.9374]], "relaxed_in": "r²SCAN+rVV10", "starting_structure": "a calculated one from the Alexandria database"}, "ground_state": {"method": "r²SCAN+rVV10", "program": "dft", "energy_above_hull_meV_per_atom": 85, "magnetic_order": "none"}, "notes_on_the_results": {"notes": ["The bands are r²SCAN's, corrected by a fit to HSE06's own levels at 36 k-points. Near the edges the fit misses a point that is left out of it by about 2 meV, on average.", "The bands have a gap of 2.79 eV, against a gap of 2.32 eV in r²SCAN with spin–orbit coupling.", "Within 0.3 eV of their top, the valence bands have maxima at Γ (one valley), at Γ (one valley, 0.06 eV lower) and at the zone-boundary point k = (1, 0, 0) (one valley, 0.15 eV lower). Here k is in the reciprocal axes of the conventional cell. Valleys with a barrier of under 15 meV between them count as one.", "The highest power factor is sought among the dopings of 10¹⁷ to 10²¹ per cm³ that give the coefficient the carriers' own sign, and leave the Fermi level within 0.5 eV of the gap. At 300 K its coefficient is under 100 μV/K in size, so the carriers' own conduction of heat would leave a poor thermoelectric."]}, "run_times": {"this_property": ["r²SCAN single point, 2 runs (10 atoms): 12 s (32 k-points) and 20 s (108 k-points) on 4 vCPUs (AMD EPYC).", "r²SCAN single point with band energies, 6 runs (10 atoms, 32 k-points): from 13 s (bands at 6 k-points) to 28 s (bands at 37 k-points) on 4 vCPUs (AMD EPYC), summing to 1.8 min.", "r²SCAN+SOC single point with band energies, 5 runs (10 atoms, 32 k-points): from 19 s (bands at 6 k-points) to 1.7 min (bands at 120 k-points) on 16 vCPUs, summing to 3.9 min.", "Gaussian-process model of a hybrid's correction to the bands, 3 runs: 2 s each on 4 vCPUs (AMD EPYC), summing to 6 s.", "HSE06+SOC single point with band energies, 3 runs (10 atoms, 3×3×3 k-mesh, light settings): from 3.5 min (bands at 12 k-points) to 4.5 min (bands at 9 k-points) on 32 vCPUs (Intel Xeon), summing to 12 min.", "BoltzTraP2, band interpolation and Boltzmann transport (10 atoms, 32 bands, 226 irreducible k-points): 9 s on 4 vCPUs (AMD EPYC).", "BoltzTraP2, band interpolation and search for valleys (10 atoms, 32 bands, 226 irreducible k-points): 3 s on 4 vCPUs (AMD EPYC).", "Together these used 7.6 vCPU-hours."]}}